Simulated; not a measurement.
{"formula": "C13H17ClN2O3S", "space_group": "P-1", "property": "refractive index and optical absorption", "method": {"name": "r²SCAN+rVV10 by independent particles, moved to HSE06's gap, without excitons, local fields, phonons or spin–orbit coupling", "program": "dft", "known_error": "In our tests on three crystals of molecules or rare-gas atoms the refractive index was 6 to 9% too high, partly because their relaxed cells are denser than the measured ones."}, "notes": ["Local fields, which are strong in a molecule or a molecular ion, would lower the index most along its bonds, and can halve the birefringence, though they hardly changed a carbonate's.", "The onsets rest on HSE06's gap, which is too narrow in such crystals, and leave out excitons, which lower a real edge and so take back much of that error, or reverse it. In our two tests, that gap lay 0.3 and 0.4 eV above the measured edge of absorption.", "The remaining notes are on the crystal's structure and ground state.", "In a crystal of molecules, the gap in r²SCAN+rVV10 was typically 35 to 45% narrower than by G₀W₀ in our tests."], "caution": "Some of these results are doubtful; see the notes after them.", "structure": {"cell": {"a": 7.37, "b": 9.052, "c": 10.654, "alpha": 98.73, "beta": 99.39, "gamma": 100.93}, "sites": [["C", "2i", 0.0061, 0.1918, 0.0469], ["C", "2i", 0.028, 0.7143, 0.8323], ["C", "2i", 0.0564, 0.2849, 0.9465], ["C", "2i", 0.0819, 0.81, 0.7345], ["C", "2i", 0.1498, 0.7702, 0.511], ["C", "2i", 0.2792, 0.0102, 0.4371], ["C", "2i", 0.3086, 0.1697, 0.4781], ["C", "2i", 0.3296, 0.9524, 0.322], ["C", "2i", 0.3348, 0.3747, 0.6527], ["C", "2i", 0.3797, 0.2676, 0.4005], ["C", "2i", 0.4045, 0.0522, 0.2469], ["C", "2i", 0.4267, 0.2099, 0.2848], ["C", "2i", 0.4825, 0.8501, 0.1109], ["H", "2i", 0.0489, 0.651, 0.0835], ["H", "2i", 0.0412, 0.6073, 0.6061], ["H", "2i", 0.0812, 0.2135, 0.8619], ["H", "2i", 0.098, 0.3742, 0.2141], ["H", "2i", 0.1213, 0.8956, 0.9989], ["H", "2i", 0.117, 0.1312, 0.0735], ["H", "2i", 0.1405, 0.653, 0.8563], ["H", "2i", 0.1902, 0.9834, 0.6069], ["H", "2i", 0.2749, 0.4498, 0.5942], ["H", "2i", 0.2924, 0.3891, 0.7461], ["H", "2i", 0.3109, 0.8303, 0.2936], ["H", "2i", 0.3483, 0.767, 0.0946], ["H", "2i", 0.3986, 0.3901, 0.4304], ["H", "2i", 0.4206, 0.1698, 0.8075], ["H", "2i", 0.4888, 0.4019, 0.666], ["H", "2i", 0.4817, 0.286, 0.2238], ["H", "2i", 0.4581, 0.1611, 0.9758], ["O", "2i", 0.1174, 0.9502, 0.7559], ["O", "2i", 0.2625, 0.2174, 0.594], ["O", "2i", 0.4577, 0.0035, 0.1341], ["N", "2i", 0.0907, 0.7232, 0.6182], ["N", "2i", 0.2054, 0.9217, 0.5214], ["S", "2i", 0.1448, 0.6319, 0.3848], ["Cl", "2i", 0.274, 0.4296, 0.009]], "relaxed_in": "r²SCAN+rVV10", "starting_structure": "a measured one from the Crystallography Open Database"}, "values": {"refractive_index_at_long_wavelengths": 1.81, "electronic_permittivity": 3.26, "refractive_index_at_589_nm": 1.88, "refractive_index_at_589_nm_by_polarisation": {"at 29° from a": 1.6, "at 23° from c": 1.95, "at 19° from b": 2.05}, "birefringence_at_long_wavelengths": 0.357, "birefringence_at_589_nm": 0.453, "abbe_number": 13, "onset_of_direct_absorption_at_1_per_μm_eV": 3.16, "onset_above_band_gap_eV": 0.05, "onset_of_direct_absorption_at_10_per_μm_eV": 3.3, "direct_absorption_at_589_nm_per_μm": 0, "efficiency_of_an_ideal_solar_cell_0.5_μm_thick_by_direct_absorption_percent": 2.4}, "ground_state": {"method": "r²SCAN+rVV10", "program": "dft", "energy_above_hull_meV_per_atom": 218, "magnetic_order": "none"}, "notes_on_the_results": {"notes": ["Every transition is moved up by 0.75 eV, which makes the least direct gap 3.15 eV, as in HSE06. The band gap in HSE06 is 3.11 eV, and without phonons nothing is absorbed between the two.", "The transition across r²SCAN+rVV10's least direct gap, at Γ, is forbidden or nearly so: its Kane energy 2|p|²/m is under 0.01 eV. The first transition at that point whose mean Kane energy is 1 eV or more lies 0.27 eV higher.", "Some polarisation reaches 1 per μm at 3.15 eV, but from 3.72 to 3.97 eV none does, and only at 4.65 eV do they all. The first polarisation lies at 28° from b and the last at 33° from a, 62° apart. In between, the strongest absorption falls back to 0.00 per μm, at 3.88 eV.", "Up to 10 eV, the mean ε₂, smoothed by 0.1 eV, has 7 peaks, of which the lowest in energy and the most prominent are 2.7 at 3.4 eV, 3.5 at 4.8 eV, 2.3 at 5.3 eV and 1.9 at 6.8 eV.", "Sunlight (AM1.5G) offers 1.3 mA/cm² above the band gap of 3.11 eV, of which a film 500 nm thick on a mirror, with no reflection at its front, absorbs 0.9. With only the radiative loss of a perfect absorber with that gap, a film's efficiency would be 2.4%.", "A weaker band lies below the main absorption, and the onset at 1 per μm may be either's.", "The remaining notes are on the crystal's structure and ground state.", "Its volume ends 8% smaller than in the measured structure from which it began. The calculation leaves out thermal and zero-point expansion."]}, "run_times": {"this_property": ["HSE06 single point with band energies (74 atoms, 18 k-points, bands at 6 k-points): 73 s on 32 vCPUs (AMD EPYC).", "r²SCAN+rVV10 single point with independent-particle optics (74 atoms, 30 k-points, 280 bands, k·p interpolation between the k-points): 41 s on 16 vCPUs (AMD EPYC).", "r²SCAN+rVV10 single point with independent-particle optics (74 atoms, 30 k-points, 1 k-point for the optics, 94 empty bands): 24 s on 16 vCPUs (AMD EPYC).", "Together these used 56 vCPU-minutes."]}}